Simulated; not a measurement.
{"material": "amorphous Sc₀.₈Y₀.₂O₁.₅ on monolayer MoS₂", "family": "amorphous insulators on monolayer channels", "design": {"channel": "MoS2", "host": "Sc", "guest": "Y", "share": 0.2, "nitrogen": 0}, "what": "one periodic stack of amorphous Sc₀.₈Y₀.₂O₁.₅ and monolayer MoS₂, with two interfaces", "formula": "Mo12Sc37Y9H8O73S24", "method": "A stack is periodic, with one perfect trigonal prismatic sheet of 12 formula units between the two faces of a film of the insulator. The film was melted and quenched alone by the learned potential PET-MAD, with every mass set to 25 u, and four hydrogens on each face, which extra anions balance (two H₂O in an oxide). Restraints kept it within 21 Å, the anions apart, and each hydrogen on an anion near its face. That potential, with D3's dispersion, laid the sheet on the film and set the stack's height. Then r²SCAN+rVV10 relaxed its atoms for up to about eight steps at Γ, and r²SCAN at one other k-point lined up the sheet and the film's middle by the potentials at their atoms. The insulator's edges are medians over 5 cells of the glass alone, which PET-MAD quenched and r²SCAN relaxed. They are from PBE0 with 1/ε∞ of exact exchange, in one snapshot of PET-MAD's zero-point and 300 K vibrations. The sheet is cut from the 2H crystal, as r²SCAN+rVV10 relaxes that. Its edges are the free sheet's in HSE06, each moved as spin–orbit coupling moves r²SCAN's. The code is our DFT code, but for the crystal, the spin–orbit shifts and the glass's ε∞, which are VASP's. VASP is version 6.6.1, in our patched build r9 for the channel, and our patched build r10 for the permittivity. Stacks and cells of the glass are tested by their structures, with limits of our own, and those that fail are left out of the means. A stack fails if its film flew apart in the melt, if its film is polarised, if it holds a molecule of N₂, or if it partly crystallised. A cell of the glass fails for either of the last two reasons, and also counts as partly crystallised if neighbouring cations' bond-order vectors q₆ overlap by over 0.5 on average. One with a bond between two anions is also run in r²SCAN on 2×2×2 k-points, and fails unless it has a gap of at least 0.5 eV there. Any that fail several tests are counted under only one. The method's own check against measurements was made without these tests. A film counts as polarised if its ions' formal charges, such as −2 for O, add up to a dipole of over 15 e Å, or if its potential varies by over 1 eV with depth. That potential is r²SCAN's at the atoms, less the bulk glass's, averaged over each of six layers 3 Å deep, and without the part that the two surfaces share in the median of this design's films. PET-MAD gives forces in two ways, as the gradient of its energy and by a quicker direct prediction, which needn't agree with it. The glass alone was quenched with the gradient. The stacks, and the glasses in the method's own check against measurements, were quenched with the direct forces.", "check_against_measurements": {"summary": "This method failed its check, against 20 barriers for holes by photoemission on MoS₂ and WS₂ of one or more layers. A change of insulator was 1.31 eV off (root mean square), where 0.5 was allowed and predicting no change gives 1.28. The values were 1.0 eV off, and the worst, one each of TiO₂ and ZnO, 2.5 eV. Three changes of channel on silica were 0.95 eV off, against 0.57. Six conduction edges by internal photoemission were from 0.4 eV too low to 1.4 eV too high. These figures are from before hydrogen was tethered to the anions in the melt. The channel's gap, which the barrier for electrons subtracts, is unchecked, as are the density, the permittivity and the bonds.", "properties": {}}, "caveats": ["A stack has a gap if r²SCAN gives it over 0.3 eV at its one k-point. The others are averaged in, and the mean is unsound if they are the majority.", "By our own rule, a cell is partly crystallised if its cations' strongest Bragg peak is over half a perfect crystal's. Glassy ones have 0.15 to 0.4 of it, and some lie between.", "The hybrid's gaps of these glasses can miss those of real films by about 2 eV either way. Silica's is 9.9 eV against a measured 8.9 (Afanas'ev and Stesmans, 2000).", "The quick quench leaves defects in some films, such as molecules of water, or silicon with under four anions."], "caution": "Some of these results are doubtful; see the notes after them.", "this_stack": {"electron_barrier_ev": 3.471, "hole_barrier_ev": 0.341, "r2scan_gap_at_one_k_point_ev": 1.359}, "mean_of_all_stacks": {"electron_barrier_ev": 3.258, "hole_barrier_ev": 0.554, "percent_with_a_gap": 100.0}, "stacks_in_the_mean": "14 of 16", "partly_crystallised": false, "strongest_bragg_peak_of_the_cations": 0.35, "closest_pair_across_without_hydrogen": {"atoms": "S–O", "angstrom": 2.88}, "hydrogens_on_no_anion": 0, "oxygens_with_two_or_more_hydrogens": 0, "quench_ps": 13.8, "structure_from_learned_potential": {"lattice_angstrom": [[11.0, 0.0, 0.0], [-5.5, 9.526, 0.0], [0.0, 0.0, 23.028]], "sites_fractional": [["Mo", 0.1566, 0.6753, 0.0679], ["S", 0.8228, 0.3402, 0.0026], ["S", 0.824, 0.3448, 0.1371], ["Mo", 0.3252, 0.0089, 0.0683], ["S", 0.9898, 0.6737, 0.9994], ["S", 0.9899, 0.6752, 0.1345], ["Mo", 0.1565, 0.1772, 0.0689], ["S", 0.8212, 0.8429, 0.9999], ["S", 0.8211, 0.8392, 0.1347], ["Mo", 0.3231, 0.5119, 0.069], ["S", 0.9893, 0.1764, 0.0023], ["S", 0.9903, 0.1745, 0.1374], ["Mo", 0.4898, 0.8419, 0.0696], ["S", 0.1556, 0.508, 0.0012], ["S", 0.157, 0.5112, 0.1367], ["Mo", 0.4904, 0.3431, 0.0686], ["S", 0.158, 0.0103, 0.001], ["S", 0.155, 0.0068, 0.1336], ["Mo", 0.6546, 0.6754, 0.0675], ["S", 0.3234, 0.3457, 0.0026], ["S", 0.3244, 0.346, 0.136], ["Mo", 0.8229, 0.0085, 0.0696], ["S", 0.4884, 0.6765, 0.0008], ["S", 0.4906, 0.6762, 0.1364], ["Mo", 0.6573, 0.1752, 0.0704], ["S", 0.3258, 0.843, 0.001], ["S", 0.3219, 0.8422, 0.1361], ["Mo", 0.8234, 0.5089, 0.0682], ["S", 0.492, 0.1765, 0.0018], ["S", 0.4895, 0.1763, 0.1367], ["Mo", 0.9873, 0.8394, 0.0667], ["S", 0.6558, 0.5082, 0.0005], ["S", 0.6566, 0.5109, 0.1353], ["Mo", 0.9902, 0.3427, 0.07], ["S", 0.657, 0.0079, 0.0033], ["S", 0.6567, 0.0081, 0.138], ["Sc", 0.0915, 0.359, 0.5065], ["O", 0.7944, 0.1954, 0.667], ["O", 0.7318, 0.5149, 0.2724], ["Sc", 0.4695, 0.6548, 0.3518], ["Sc", 0.2883, 0.7114, 0.5276], ["Y", 0.7559, 0.5514, 0.7514], ["Sc", 0.8637, 0.9215, 0.3803], ["O", 0.6973, 0.2185, 0.5266], ["Sc", 0.6279, 0.3601, 0.4906], ["Sc", 0.768, 0.04, 0.7372], ["O", 0.8443, 0.4069, 0.7475], ["Sc", 0.763, 0.2698, 0.8248], ["O", 0.6547, 0.403, 0.6619], ["O", 0.2228, 0.8192, 0.8634], ["Y", 0.8097, 0.6212, 0.4185], ["O", 0.005, 0.2537, 0.5798], ["Sc", 0.9764, 0.3666, 0.7082], ["O", 0.8801, 0.765, 0.3441], ["Sc", 0.2781, 0.0421, 0.7297], ["O", 0.3564, 0.2419, 0.8865], ["O", 0.2788, 0.8917, 0.5051], ["O", 0.5495, 0.5354, 0.7813], ["Y", 0.4466, 0.9271, 0.8185], ["O", 0.1213, 0.0447, 0.52], ["Sc", 0.2536, 0.4658, 0.6362], ["O", 0.8115, 0.528, 0.5051], ["O", 0.262, 0.801, 0.6142], ["Sc", 0.7797, 0.716, 0.2727], ["O", 0.1317, 0.3154, 0.7025], ["Sc", 0.7885, 0.1173, 0.5799], ["O", 0.652, 0.7559, 0.3986], ["O", 0.954, 0.6744, 0.6807], ["Sc", 0.6239, 0.8684, 0.4613], ["O", 0.0795, 0.0748, 0.3719], ["O", 0.1146, 0.0043, 0.7839], ["O", 0.7272, 0.9022, 0.804], ["Sc", 0.7583, 0.3722, 0.3192], ["O", 0.5481, 0.0057, 0.4485], ["O", 0.1198, 0.5497, 0.4976], ["Y", 0.4891, 0.395, 0.2663], ["O", 0.3703, 0.3417, 0.3497], ["O", 0.5819, 0.4835, 0.4372], ["O", 0.6226, 0.1056, 0.8786], ["O", 0.4136, 0.7223, 0.4572], ["O", 0.2659, 0.2924, 0.6078], ["O", 0.5953, 0.875, 0.6928], ["O", 0.133, 0.9972, 0.6551], ["Sc", 0.894, 0.9066, 0.5295], ["Sc", 0.0621, 0.6442, 0.8323], ["Sc", 0.1805, 0.9281, 0.5795], ["O", 0.3593, 0.2524, 0.7205], ["O", 0.8622, 0.977, 0.6092], ["Y", 0.5774, 0.7454, 0.6129], ["Sc", 0.4814, 0.054, 0.5231], ["Sc", 0.0909, 0.5495, 0.4065], ["Y", 0.0721, 0.0625, 0.2763], ["O", 0.2479, 0.5234, 0.366], ["O", 0.6271, 0.3379, 0.7966], ["O", 0.8065, 0.0375, 0.4996], ["Sc", 0.4493, 0.9269, 0.6608], ["Sc", 0.4375, 0.3255, 0.8024], ["O", 0.0085, 0.0497, 0.8654], ["O", 0.7599, 0.0361, 0.3858], ["O", 0.9225, 0.8426, 0.4509], ["Sc", 0.3063, 0.2313, 0.5261], ["Sc", 0.1895, 0.3196, 0.3797], ["O", 0.9235, 0.7044, 0.8178], ["O", 0.0959, 0.5116, 0.6456], ["O", 0.4216, 0.1859, 0.4697], ["O", 0.0858, 0.2716, 0.2947], ["O", 0.4228, 0.7138, 0.8059], ["O", 0.3334, 0.0222, 0.3724], ["O", 0.5524, 0.2566, 0.3034], ["O", 0.9684, 0.7968, 0.5755], ["O", 0.1274, 0.5679, 0.7632], ["O", 0.7216, 0.6796, 0.6303], ["O", 0.9932, 0.3123, 0.4309], ["Sc", 0.6859, 0.002, 0.3072], ["Y", 0.2084, 0.0145, 0.8694], ["Sc", 0.4619, 0.2263, 0.3813], ["O", 0.6326, 0.0979, 0.7683], ["O", 0.3706, 0.5944, 0.5672], ["O", 0.3062, 0.8635, 0.7284], ["Sc", 0.5862, 0.7282, 0.7592], ["Sc", 0.0834, 0.1915, 0.7813], ["O", 0.6756, 0.2914, 0.4075], ["Sc", 0.9091, 0.8418, 0.6637], ["Sc", 0.7679, 0.1827, 0.4424], ["O", 0.9132, 0.515, 0.3706], ["O", 0.4001, 0.5937, 0.6908], ["Sc", 0.657, 0.2472, 0.7099], ["Sc", 0.293, 0.5302, 0.7711], ["O", 0.291, 0.1719, 0.2437], ["Sc", 0.1408, 0.6892, 0.6869], ["O", 0.9178, 0.2243, 0.7846], ["O", 0.3746, 0.1212, 0.5782], ["O", 0.8236, 0.9435, 0.288], ["O", 0.6536, 0.7441, 0.5209], ["Sc", 0.3782, 0.8742, 0.396], ["Y", 0.8166, 0.5676, 0.5978], ["Sc", 0.4873, 0.5494, 0.4949], ["O", 0.5522, 0.9439, 0.5789], ["O", 0.1679, 0.7553, 0.4056], ["O", 0.5549, 0.6204, 0.2833], ["Sc", 0.9015, 0.8784, 0.8008], ["O", 0.47, 0.1127, 0.6751], ["O", 0.5134, 0.412, 0.5497], ["O", 0.7861, 0.7613, 0.7348], ["O", 0.2659, 0.3622, 0.4732], ["O", 0.9286, 0.4487, 0.871], ["O", 0.2528, 0.3567, 0.8122], ["O", 0.9496, 0.0374, 0.7178], ["O", 0.9867, 0.8488, 0.2375], ["Sc", 0.0664, 0.1479, 0.6422], ["Y", 0.1552, 0.9468, 0.4337], ["Sc", 0.4455, 0.2836, 0.6399], ["O", 0.3749, 0.083, 0.8075], ["O", 0.4869, 0.8441, 0.3314], ["O", 0.7991, 0.2178, 0.2876], ["H", 0.1241, 0.3561, 0.2719], ["H", 0.0403, 0.8031, 0.2304], ["H", 0.8969, 0.2394, 0.2894], ["H", 0.3368, 0.1165, 0.2443], ["H", 0.315, 0.2946, 0.9016], ["H", 0.9247, 0.4415, 0.9127], ["H", 0.9554, 0.0655, 0.8946], ["H", 0.6199, 0.1078, 0.9202]]}, "structure_after_r2scan": {"lattice_angstrom": [[11.0, 0.0, 0.0], [-5.5, 9.526, 0.0], [0.0, 0.0, 23.028]], "sites_fractional": [["Mo", 0.1386, 0.6734, 0.0687], ["S", 0.8046, 0.3378, 0.0021], ["S", 0.8059, 0.341, 0.1377], ["Mo", 0.3065, 0.0067, 0.069], ["S", 0.9716, 0.6714, 0.0], ["S", 0.9715, 0.6727, 0.1357], ["Mo", 0.1395, 0.1744, 0.0686], ["S", 0.8039, 0.8398, 0.0007], ["S", 0.8052, 0.8372, 0.1363], ["Mo", 0.3057, 0.508, 0.0693], ["S", 0.9711, 0.1734, 0.0017], ["S", 0.9732, 0.1729, 0.1376], ["Mo", 0.4727, 0.84, 0.0701], ["S", 0.1384, 0.5063, 0.0014], ["S", 0.1389, 0.5077, 0.1373], ["Mo", 0.4714, 0.3395, 0.0688], ["S", 0.1401, 0.0071, 0.0005], ["S", 0.1376, 0.0056, 0.1348], ["Mo", 0.6374, 0.6726, 0.0685], ["S", 0.3058, 0.3425, 0.0017], ["S", 0.3057, 0.3417, 0.137], ["Mo", 0.8055, 0.0058, 0.0699], ["S", 0.4715, 0.6743, 0.001], ["S", 0.4726, 0.6732, 0.1374], ["Mo", 0.6393, 0.1724, 0.0702], ["S", 0.3074, 0.84, 0.0016], ["S", 0.3046, 0.8398, 0.1373], ["Mo", 0.805, 0.5057, 0.0687], ["S", 0.474, 0.1733, 0.0018], ["S", 0.4722, 0.173, 0.1371], ["Mo", 0.9714, 0.8384, 0.0677], ["S", 0.6377, 0.5055, 0.0007], ["S", 0.6377, 0.5062, 0.1365], ["Mo", 0.9721, 0.34, 0.0699], ["S", 0.6393, 0.0057, 0.0024], ["S", 0.6395, 0.0059, 0.1385], ["Sc", 0.0978, 0.3593, 0.5063], ["O", 0.8029, 0.1973, 0.6675], ["O", 0.7348, 0.5185, 0.2748], ["Sc", 0.4736, 0.6579, 0.3525], ["Sc", 0.2956, 0.7123, 0.5271], ["Y", 0.7575, 0.5504, 0.75], ["Sc", 0.8715, 0.9259, 0.3819], ["O", 0.7039, 0.22, 0.5261], ["Sc", 0.6349, 0.3627, 0.4899], ["Sc", 0.7745, 0.0413, 0.7369], ["O", 0.8484, 0.4068, 0.7486], ["Sc", 0.7685, 0.272, 0.8243], ["O", 0.6604, 0.4039, 0.6619], ["O", 0.2264, 0.8181, 0.8627], ["Y", 0.8135, 0.6245, 0.4178], ["O", 0.0105, 0.2525, 0.5796], ["Sc", 0.9853, 0.37, 0.7103], ["O", 0.8952, 0.7745, 0.3437], ["Sc", 0.2836, 0.0423, 0.7287], ["O", 0.3572, 0.2391, 0.8895], ["O", 0.2864, 0.8926, 0.5042], ["O", 0.5473, 0.5331, 0.7794], ["Y", 0.452, 0.9278, 0.8168], ["O", 0.1263, 0.0435, 0.5204], ["Sc", 0.2599, 0.467, 0.6354], ["O", 0.8168, 0.5325, 0.5042], ["O", 0.2677, 0.8007, 0.6136], ["Sc", 0.7822, 0.7208, 0.2749], ["O", 0.1411, 0.3184, 0.7035], ["Sc", 0.7942, 0.1176, 0.5801], ["O", 0.661, 0.7578, 0.3971], ["O", 0.9592, 0.6741, 0.6808], ["Sc", 0.6296, 0.8688, 0.4607], ["O", 0.0873, 0.0782, 0.3732], ["O", 0.1201, 0.0046, 0.7833], ["O", 0.7326, 0.9037, 0.8043], ["Sc", 0.7632, 0.3728, 0.32], ["O", 0.5547, 0.0072, 0.4484], ["O", 0.1279, 0.5504, 0.4971], ["Y", 0.4944, 0.3976, 0.2686], ["O", 0.3747, 0.3396, 0.35], ["O", 0.5863, 0.4836, 0.4365], ["O", 0.6208, 0.1147, 0.8813], ["O", 0.4201, 0.7221, 0.4551], ["O", 0.2716, 0.2927, 0.6076], ["O", 0.6014, 0.8774, 0.6928], ["O", 0.1392, 0.9982, 0.6549], ["Sc", 0.8992, 0.9073, 0.5298], ["Sc", 0.0672, 0.6428, 0.83], ["Sc", 0.1861, 0.9281, 0.5794], ["O", 0.3645, 0.2526, 0.7203], ["O", 0.8658, 0.9766, 0.6096], ["Y", 0.5842, 0.7472, 0.6124], ["Sc", 0.4881, 0.056, 0.5231], ["Sc", 0.0948, 0.5481, 0.4062], ["Y", 0.0784, 0.0586, 0.2793], ["O", 0.2526, 0.5226, 0.3654], ["O", 0.6323, 0.34, 0.7979], ["O", 0.8118, 0.0382, 0.4992], ["Sc", 0.454, 0.9264, 0.6604], ["Sc", 0.442, 0.3231, 0.8026], ["O", 0.0113, 0.0475, 0.8654], ["O", 0.7668, 0.0385, 0.3857], ["O", 0.9274, 0.8446, 0.4509], ["Sc", 0.3119, 0.2305, 0.5258], ["Sc", 0.1943, 0.319, 0.3804], ["O", 0.9287, 0.7041, 0.817], ["O", 0.1011, 0.5105, 0.6452], ["O", 0.4278, 0.1857, 0.4697], ["O", 0.0893, 0.2664, 0.2937], ["O", 0.4266, 0.7143, 0.8044], ["O", 0.3363, 0.0216, 0.3718], ["O", 0.556, 0.2551, 0.3026], ["O", 0.9732, 0.7976, 0.5761], ["O", 0.1344, 0.5661, 0.7617], ["O", 0.7269, 0.6801, 0.63], ["O", 0.0002, 0.3139, 0.4305], ["Sc", 0.6919, 0.0042, 0.3079], ["Y", 0.2105, 0.0111, 0.8675], ["Sc", 0.4672, 0.2253, 0.3817], ["O", 0.6402, 0.1006, 0.7685], ["O", 0.3767, 0.5947, 0.5662], ["O", 0.3115, 0.8643, 0.7283], ["Sc", 0.5911, 0.7298, 0.7584], ["Sc", 0.0886, 0.1914, 0.7813], ["O", 0.6803, 0.291, 0.4068], ["Sc", 0.9152, 0.8426, 0.6636], ["Sc", 0.7741, 0.1837, 0.4429], ["O", 0.9167, 0.5155, 0.3708], ["O", 0.4072, 0.5969, 0.6895], ["Sc", 0.6647, 0.2478, 0.7086], ["Sc", 0.3026, 0.527, 0.77], ["O", 0.2969, 0.172, 0.242], ["Sc", 0.1466, 0.6884, 0.6862], ["O", 0.9238, 0.2252, 0.7852], ["O", 0.379, 0.1205, 0.5781], ["O", 0.8298, 0.9459, 0.2878], ["O", 0.6585, 0.7452, 0.5202], ["Sc", 0.383, 0.875, 0.3967], ["Y", 0.8227, 0.5687, 0.5976], ["Sc", 0.4908, 0.548, 0.4952], ["O", 0.5574, 0.9449, 0.5787], ["O", 0.1732, 0.7545, 0.4058], ["O", 0.5584, 0.6233, 0.2829], ["Sc", 0.9063, 0.8781, 0.8], ["O", 0.4759, 0.1129, 0.675], ["O", 0.518, 0.4107, 0.5492], ["O", 0.7902, 0.7614, 0.7344], ["O", 0.2716, 0.3625, 0.4727], ["O", 0.9375, 0.4503, 0.8712], ["O", 0.2578, 0.3541, 0.8143], ["O", 0.9556, 0.0378, 0.7179], ["O", 0.9888, 0.8436, 0.2355], ["Sc", 0.073, 0.1496, 0.6422], ["Y", 0.1604, 0.9451, 0.4341], ["Sc", 0.4509, 0.2835, 0.6395], ["O", 0.3799, 0.0846, 0.8076], ["O", 0.4942, 0.8476, 0.3319], ["O", 0.8045, 0.2191, 0.2865], ["H", 0.1282, 0.3521, 0.2717], ["H", 0.0368, 0.7932, 0.2456], ["H", 0.9021, 0.2397, 0.2889], ["H", 0.3483, 0.1253, 0.2533], ["H", 0.3086, 0.2908, 0.8958], ["H", 0.9501, 0.4339, 0.9113], ["H", 0.9542, 0.0639, 0.8924], ["H", 0.5772, 0.1532, 0.9063]]}, "definitions": "The barrier for holes is the channel's valence edge less the insulator's, and that for electrons is the insulator's conduction edge less the channel's. By our own rule, the glass's valence edge passes over one filled level for every 20 anions, which in oxides usually puts it 0.2 to 0.7 eV under the highest, and with nitrogen can put it further. Its conduction edge passes over up to as many empty levels that are spread over fewer than ten atoms.", "notes_on_the_results": {"caveats": ["The barriers rest on the dipoles of the film's faces, which the potential and the assumed amount of hydrogen set, and the standard errors leave that out. The potential feels no long-range field, and nothing keeps a film unpolarised. So a stack's barriers are for the film's middle, between faces whose own can differ by up to 1 eV in the stacks that count. An insulator that is grown on a sheet may meet it quite differently, and its screening of the sheet's gap isn't included."]}, "run_times": ["r²SCAN and HSE06 on the channel in our DFT code, 2 runs (3 to 12 atoms): 8 to 30 s each on 16 vCPUs (AMD EPYC, Intel Xeon).", "melt and quench of the film with PET-MAD, 16 runs (127 atoms): 1,062 to 2,477 s each on 4 vCPUs (AMD EPYC, Intel Xeon).", "relaxation of the sheet on the film with PET-MAD and D3, 16 runs (163 atoms): 277 to 875 s each on 4 vCPUs (AMD EPYC, Intel Xeon).", "r²SCAN+rVV10 relaxation of the stack in our DFT code, 16 runs (163 atoms): 62 to 233 s each on 16 vCPUs (AMD EPYC, Intel Xeon).", "melt, quench and vibrations of the glass with PET-MAD, on its energy's gradient, 6 runs (100 atoms): 3,482 to 4,461 s each on 4 vCPUs (AMD EPYC).", "r²SCAN relaxation of the glass in our DFT code, 6 runs (100 atoms): 92 to 617 s each on 16 vCPUs (AMD EPYC, Intel Xeon).", "levels of the glass in our DFT code, once with HSE06 and twice with dielectric-dependent PBE0, 6 runs (100 atoms): 216 to 330 s each on 16 vCPUs (AMD EPYC, Intel Xeon)."]}